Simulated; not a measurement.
{"formula": "Mn3Pt", "space_group": "P6_3/mmc", "property": "optical response and colour of a metal", "method": {"name": "r²SCAN", "program": "dft", "known_error": "In our tests on 21 metals, its reflectance near 633 nm missed the measured one by 4 percentage points in the median, but by 19 to 28 in copper, TiN and AuAl₂, and in an earlier test by 38 in VN."}, "notes": ["The spectrum is that of independent particles, without local fields or spin–orbit coupling. The free electrons' damping isn't calculated, but taken as 0.1 eV. The transitions between bands are smeared by 0.1 eV, and their lifetimes, which would smooth peaks and dips, are left out.", "A reflectance is a flat surface's at normal incidence, and the colour is that of its mirror reflection in daylight. They and ε are means over polarisations. The film is free-standing and has that mean ε, and the sunlight is AM1.5G. The sphere is far smaller than the wavelength, and a value for a range is a mean over photon energy.", "These are the figures of the magnetic order that is given, and can change much with that order. The plasma energy and colour can be far off if the moments are false. Its magnetic order, with its orbitals, has less symmetry than the structure, and so adds to any difference between polarisations. Domains, or warmth, would average that part out.", "The lowest plasmon is taken as the first energy at which ε₁ rises through zero with an ε₂ under 2, or under 5 if that zero is sharp. The strongest peak of energy loss can lie far higher. Over 8 eV ε₁ often grazes zero, so the plasmon can be many eV wide, and another zero could have counted. Its energy hasn't been tested against measurement.", "The remaining notes are on the crystal's structure and ground state.", "r²SCAN can give a metal moments that are too large, or that the real one lacks, and can choose the wrong order.", "r²SCAN's large moments on Mn made several metals' volumes over 5% too large in our tests."], "caution": "The crystal's structure or ground state is in some doubt; see the notes after the results.", "structure": {"cell": {"a": 5.465, "c": 4.5}, "sites": [["Mn", "6h", 0.831, 0.662, 0.25], ["Pt", "2c", "1/3", "2/3", 0.25]], "relaxed_in": "r²SCAN", "starting_structure": "a calculated one from the Materials Project"}, "values": {"unscreened_plasma_energy_of_free_electrons_eV": 3.63, "polarisation_of_plasmon_and_onset": "along c", "lowest_plasmon_eV": 11.17, "interband_onset_eV": null, "reflectance_percent": {"450 nm": 55, "550 nm": 53, "633 nm": 54, "650 nm": 54}, "permittivity_at_633_nm": {"ε1": 4.2, "ε2": 23}, "interband_ε2": {"0.5 eV": 40, "0.75 eV": 37, "1 eV": 28, "1.25 eV": 26, "1.5 eV": 25, "2 eV": 23, "3 eV": 17, "5 eV": 8.7}, "colour_CIELAB": {"L*": 78, "a*": 1, "b*": -1, "C*": 1}, "sunlight_absorbed_by_an_opaque_piece_percent": 44, "daylight_through_a_10_nm_film_percent": 20, "width_of_hyperbolic_range_eV": null, "absorption_of_a_small_sphere_in_water_um2_per_um3": {"400 to 700 nm": 12, "700 to 1350 nm": 5.0}, "mean_interband_ε2_from_800_to_2500_nm": 30}, "ground_state": {"method": "r²SCAN", "program": "dft", "energy_above_hull_meV_per_atom": 24, "magnetic_order": "ferrimagnetic"}, "notes_on_the_results": {"notes": ["The free electrons' plasma energy is 3.63 eV (3.1 across c and 4.5 along c). The plasmon is given for light polarised along c, where the crystal conducts best. That polarisation's ε₁ first rises through zero at 1.11 eV, but with an ε₂ of 19 that is too damped to count as a plasmon. The lowest zero that is sharp, or has little loss, is the plasmon at 11.17 eV.", "For light polarised along c, the ε₂ of the transitions between bands is already over 1 at 0.3 eV, the lowest energy that is looked at, so no onset is given. A clear window, in which it stays under 1 just above the plasmon, is looked for only where the plasmon lies under 5 eV.", "At 633 nm, depending on the polarisation, it reflects 55% across c and 51% along c, a contrast of 4 points.", "The absorption of a small sphere of it in water has no strong, clear peak between 0.5 and 5 eV, but rises to 60 μm² per μm³ by 5 eV. The sphere's plasmon needs ε₁ near −3.5 and a small ε₂.", "From 0.49 eV to 1.10 eV, ε₁ is negative for one polarisation and positive for another, and that is the widest of several such stretches. But to count as hyperbolic it has to be larger in size than ε₂ in both, and no such range is 0.05 eV wide. Within that stretch it comes nearest at 0.96 eV, where ε is 8.2 + 34i across c and −7.6 + 21i along c.", "The order of its spins splits polarisations that the structure makes alike, so its contrast between polarisations and any hyperbolic range may owe something to that order, and aren't given as values.", "The remaining notes are on the crystal's structure and ground state.", "The crystal lies 24 meV per atom above another structure of this formula, one built by analogy with a form of Ni₃Pt, in space group I4/mmm.", "Another structure of this formula, one from the Materials Project in space group P-4m2, lies 12 meV per atom below the crystal.", "A non-collinear magnetic order, of which none was calculated, is likely to be lower.", "In its magnetic order, a distortion shifts atoms by up to 0.03 Å, which is averaged out in the structure that is given."]}, "run_times": {"this_property": ["r²SCAN single point with independent-particle optics (8 atoms, 768 k-points, 77 empty bands, k·p interpolation between the k-points, spin-polarised): 71 min on 4 vCPUs (AMD EPYC 9R45)."]}}